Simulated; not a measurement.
{"formula": "ScNi4Ge2", "space_group": "P4_2/mnm", "property": "orbital make-up of the electronic states", "method": {"name": "r²SCAN, with Löwdin's projections of the states", "program": "our DFT code", "known_error": "In our tests on 61 crystals, our DFT code and VASP agreed within 0.05 eV on a centre and 1 point on a share nine times in ten, but another choice of orbitals often changes a share by 10 to 60% of itself, and typically moves a centre by 0.1 eV, or by 0.3 for an early metal's d and 0.7 for a metal's p."}, "notes": ["Our DFT code projects the states on free atoms' orbitals, made orthogonal by Löwdin's method, and our own script averages over energy, so counts and shares are approximate.", "A shell's centre is the mean energy of the middle 80% of its filled states, over all its element's atoms, and its marks are the means around their 10% and 90% points. Its count includes its share of the bonds, so a formally empty shell has one too.", "Energies are from the Fermi level, and states are counted down to −12 eV, or −17 for Sc 3d, Ge 4s and Ge 4p. A shell may have gaps between its marks, so its centre is a mean and needn't be a level. Weight in a distant band can pull a mark far out, and the centre too.", "Densities of states are of both spins, and are converged to about 5%, except beside narrow peaks and in dips. Those at the Fermi level are averaged over about 0.1 eV, so beside a steep edge they take in its tail.", "The rest of the states lies in shells that aren't named, such as most elements' outer s, or in no orbital, as between the atoms. Most metals' empty p shells aren't projected on, so their neighbours' counts and shares take in part of that weight.", "The d shell of Sc is wide enough to take in part of the neighbours' states, so its weight in the filled states and at the Fermi level can be too high."], "values": {"filled_shells": {"Sc 3d": {"electrons_per_atom": 1.9, "centre_eV": -2.37, "lower_mark_eV": -7.0, "upper_mark_eV": -0.2}, "Ni 3d": {"electrons_per_atom": 8.9, "centre_eV": -2.08, "lower_mark_eV": -3.9, "upper_mark_eV": -0.8}, "Ge 4s": {"electrons_per_atom": 1.4, "centre_eV": -9.74, "lower_mark_eV": -11.0, "upper_mark_eV": -5.1}, "Ge 4p": {"electrons_per_atom": 3.3, "centre_eV": -4.04, "lower_mark_eV": -6.1, "upper_mark_eV": -1.3}}, "states_at_the_fermi_level_per_eV_per_atom": 0.89, "mean_states_per_eV_per_atom_in_ranges_from_the_fermi_level": {"−1.5 to 0 eV": 1.26, "−0.3 to 0 eV": 0.78, "0 to 0.3 eV": 0.72, "0 to 1.5 eV": 0.53}, "shares_at_the_fermi_level_percent": {"Ni 3d": 59, "Ge 4p": 18, "Sc 3d": 17, "Ge 4s": 1, "the rest": 5}, "states_at_the_fermi_level_per_eV_per_atom_of_its_element": {"Sc 3d": 1.06, "Ni 3d": 0.93, "Ge 4s": 0.034, "Ge 4p": 0.56}}, "structure": {"cell": {"a": 7.046, "c": 3.72}, "sites": [["Sc", "2a", 0, 0, 0], ["Ni", "8i", 0.1547, 0.5886, 0], ["Ge", "4f", 0.2817, 0.2817, 0]], "relaxed_in": "r²SCAN", "starting_structure": "a calculated one, made by putting other elements into a structure from the Materials Project or the Crystallography Open Database and relaxing it with the learned potential PET-OMat"}, "ground_state": {"method": "r²SCAN", "program": "our DFT code", "energy_above_hull_meV_per_atom": 24, "magnetic_order": "none"}, "notes_on_the_results": {"notes": ["Within 1.5 eV of the Fermi level the density of states, per eV and atom and averaged over about 0.1 eV, is highest (2.02) at −1.05 eV. Within 1.5 eV of the Fermi level it is lowest (0.33) at +1.15 eV."]}, "run_times": {"this_property": ["Our DFT code, r²SCAN single point with density of states (14 atoms, 250 k-points, 1,800-point k-mesh for the density of states): 23 s on 16 vCPUs (AMD EPYC)."]}}